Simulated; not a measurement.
{"formula": "V4Co5As5", "space_group": "I-4", "property": "phonon spectrum", "method": {"name": "harmonic phonons by finite displacements in r²SCAN", "program": "The DFT code for the forces and phonopy 4.13 for the interpolation, with our own scripts for the force constants and sums", "known_error": "In our tests of r²SCAN on insulators without moments, the highest optical frequency at Γ, without any longitudinal shift, was typically 1.3% from the measured one (91 crystals) and the entropy at 298 K 1.2% (62), with nine in ten within about 6 and 4%, but one soft polar mode was 30% too low."}, "notes": ["The force constants are from frozen waves at 4 distinct wavevectors, on a superlattice that is at least 10 Å across.", "The LO–TO splitting is from Born charges and ε∞ found by perturbation theory with r²SCAN.", "The optical frequencies at Γ are without the shift of the longitudinal modes.", "The sums over the modes are given whether or not the crystal survives to each temperature, and leave out anharmonicity and thermal expansion.", "An instability between the calculated wavevectors could be missed, as could a weak one to a uniform strain.", "The Debye temperature is that of a Debye spectrum with the same mean frequency, and can lie far from the usual one, which rests on the sound waves.", "The dispersion's lines are in the reciprocal axes of the conventional cell, and run from Γ up to the wave that doubles the primitive cell. A point with * is interpolated, which is least sure for the lowest branches, and can make a real mode imaginary. At ζ = 0 the longitudinal modes have their shift for that direction.", "Wavevectors q are in the reciprocal axes of the conventional cell. After ≡ comes the shortest equivalent one."], "values": {"has_imaginary_modes": false, "highest_frequency_cm-1": 380, "optical_frequencies_at_gamma_cm-1": [142, 154, 159, 159, 161, 166, 168, 176, 176, 191, 191, 194, 222, 237, 238, 243, 243, 250, 250, 257, 270, 270, 274, 282, 287, 287, 295, 295, 301, 309, 309, 311, 321, 321, 324, 331, 335, 340, 340], "highest_longitudinal_frequency_at_gamma_cm-1": 380, "frequencies_at_zone_boundary_cm-1": {"q = (1/2, 1/2, 0)": [83, 92, 99, 103, 143, 154, 158, 159, 167, 167, 169, 175, 180, 184, 197, 224, 231, 232, 237, 238, 244, 252, 254, 265, 274, 281, 284, 293, 294, 299, 301, 302, 308, 308, 315, 320, 320, 327, 328, 340, 357, 371], "q = (1/2, 0, 1/2)": [103, 116, 122, 124, 136, 140, 152, 161, 163, 168, 173, 191, 199, 204, 214, 224, 231, 232, 237, 242, 248, 249, 254, 265, 278, 279, 282, 287, 292, 295, 296, 298, 304, 306, 313, 314, 318, 322, 333, 338, 346, 360], "q = (0, 0, 1) ≡ (1, 0, 0)": [107, 126, 126, 127, 132, 135, 135, 136, 160, 160, 172, 174, 184, 204, 204, 224, 233, 233, 234, 243, 246, 246, 253, 257, 257, 266, 285, 294, 297, 297, 303, 305, 309, 309, 315, 315, 315, 328, 348, 351, 351, 367]}, "dispersion_cm-1": {"(ζ, 0, 0)": {"ζ = 0": [0, 0, 0, 142, 154, 159, 159, 161, 166, 168, 176, 176, 191, 192, 194, 222, 237, 238, 243, 243, 250, 250, 257, 270, 272, 274, 282, 287, 287, 295, 301, 302, 309, 311, 311, 321, 324, 331, 334, 335, 340, 380], "ζ = 1/2*": [66, 70, 114, 133, 137, 138, 148, 159, 160, 170, 175, 176, 181, 188, 204, 227, 233, 234, 240, 246, 248, 251, 255, 256, 264, 278, 282, 287, 295, 297, 300, 305, 310, 312, 314, 317, 322, 329, 333, 341, 351, 374], "ζ = 1": [107, 126, 126, 127, 132, 135, 135, 136, 160, 160, 172, 174, 184, 204, 204, 224, 233, 233, 234, 243, 246, 246, 253, 257, 257, 266, 285, 294, 297, 297, 303, 305, 309, 309, 315, 315, 315, 328, 348, 351, 351, 367]}, "(ζ, ζ, 0)": {"ζ = 0": [0, 0, 0, 142, 154, 159, 159, 161, 166, 168, 176, 176, 191, 192, 194, 222, 237, 238, 243, 243, 250, 250, 257, 270, 272, 274, 282, 287, 287, 295, 301, 302, 309, 311, 311, 321, 324, 331, 334, 335, 340, 380], "ζ = 1/4*": [45, 51, 85, 128, 138, 152, 155, 161, 165, 170, 173, 178, 186, 194, 203, 222, 230, 235, 239, 242, 248, 252, 255, 261, 271, 280, 285, 290, 291, 298, 299, 304, 306, 310, 315, 318, 323, 329, 330, 340, 347, 377], "ζ = 1/2": [83, 92, 99, 103, 143, 154, 158, 159, 167, 167, 169, 175, 180, 184, 197, 224, 231, 232, 237, 238, 244, 252, 254, 265, 274, 281, 284, 293, 294, 299, 301, 302, 308, 308, 315, 320, 320, 327, 328, 340, 357, 371]}, "(0, 0, ζ)": {"ζ = 0": [0, 0, 0, 142, 154, 159, 159, 161, 166, 168, 176, 176, 191, 191, 194, 222, 237, 238, 243, 243, 250, 250, 258, 270, 270, 274, 282, 287, 287, 295, 295, 302, 309, 309, 321, 321, 324, 326, 335, 340, 340, 376], "ζ = 1/2*": [103, 103, 117, 135, 149, 149, 154, 161, 161, 163, 166, 187, 205, 210, 214, 214, 222, 237, 237, 238, 246, 255, 255, 271, 275, 275, 284, 289, 292, 292, 294, 305, 305, 309, 311, 311, 317, 326, 335, 335, 339, 367], "ζ = 1": [107, 126, 126, 127, 132, 135, 135, 136, 160, 160, 172, 174, 184, 204, 204, 224, 233, 233, 234, 243, 246, 246, 253, 257, 257, 266, 285, 294, 297, 297, 303, 305, 309, 309, 315, 315, 315, 328, 348, 351, 351, 367]}}, "density_of_states": {"bin_width_cm-1": 20, "percent_of_modes": [0, 0, 0, 1, 2, 3, 5, 8, 9, 5, 3, 8, 11, 6, 12, 14, 7, 4, 2]}, "mean_frequency_cm-1": 240, "mean_frequency_by_element_cm-1": {"V": 265, "Co": 254, "As": 205}, "debye_temperature_of_the_mean_frequency_K": 460, "widest_gap_cm-1": 0, "zero_point_energy_meV_per_atom": 44.6, "vibrational_free_energy_meV_per_atom": {"50 K": 44, "100 K": 43, "200 K": 32, "298 K": 11, "600 K": -93, "1000 K": -290}, "vibrational_entropy_J_per_K_mol_atoms": {"50 K": 1.0, "100 K": 5.3, "200 K": 16.0, "298 K": 24.3, "600 K": 40.7, "1000 K": 53.2}, "isochoric_heat_capacity_J_per_K_mol_atoms": {"50 K": 2.8, "100 K": 10.7, "200 K": 19.4, "298 K": 22.2, "600 K": 24.2, "1000 K": 24.7}, "isochoric_specific_heat_at_298_K_J_per_g_K": 0.355, "mean_on_site_force_constant_N_per_m": {"V": 224, "Co": 242, "As": 207}, "rms_displacement_along_one_axis_at_298_K_Å": {"V": 0.059, "Co": 0.06, "As": 0.063}, "rms_displacement_along_one_axis_at_0_K_Å": {"V": 0.037, "Co": 0.036, "As": 0.036}, "rms_displacement_by_axis_at_298_K_Å": {"V": {"c": 0.059, "perpendicular to c": 0.059}, "Co": {"c": 0.06, "perpendicular to c": 0.06}, "As": {"c": 0.063, "perpendicular to c": 0.062}}}, "structure": {"cell": {"a": 8.567, "c": 5.46}, "sites": [["V", "8g", 0.0986, 0.201, 0.2541], ["Co", "2a", 0, 0, 0], ["Co", "8g", 0.1066, 0.7109, 0.4824], ["As", "2c", 0, 0.5, 0.25], ["As", "8g", 0.0922, 0.2115, 0.7551]], "relaxed_in": "r²SCAN", "starting_structure": "a calculated one from the Open Quantum Materials Database"}, "ground_state": {"method": "r²SCAN", "program": "dft", "energy_above_hull_meV_per_atom": 0, "magnetic_order": "none"}, "notes_on_the_results": {"notes": ["The zone's boundary is listed only where a wave doubles the cell. The softest mode there has 45% of its kinetic energy on As, 33% on Co and 22% on V, and moves the atoms mostly perpendicular to c.", "The spectrum has no gap wider than 6 cm⁻¹.", "The remaining notes are on the crystal's structure and ground state.", "At its size, the gap in r²SCAN is typically 20 to 40% too narrow, by our tests, and can be under half the real one."]}, "run_times": {"this_property": ["r²SCAN single point (14 atoms, 256 k-points): 59 s on 4 vCPUs (Intel Xeon).", "r²SCAN single point, 96 runs: from 19 s (14 atoms, 256 k-points) to 2.8 min (28 atoms, 128 k-points) on 16 vCPUs, summing to 1.8 h.", "r²SCAN DFPT permittivity and Born charges with their ground state (14 atoms, 108 k-points, further k-points of its own for the field's response): 58 s on 16 vCPUs (Intel Xeon).", "phonopy, phonon spectrum and thermal properties from given force constants (14 atoms): 8 s on 4 vCPUs (AMD EPYC).", "phonopy, phonon density of states from given force constants (14 atoms): 4 s on 4 vCPUs (AMD EPYC).", "phonopy, phonon dispersion from given force constants (14 atoms): 2 s on 4 vCPUs (AMD EPYC).", "Together these used 29 vCPU-hours."]}}